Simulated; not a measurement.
{"formula": "Ba2EuCu3O7", "space_group": "Pmmm", "property": "magnetic moments under pressure", "method": {"name": "r²SCAN, from cells of slightly less and more volume with the shape and atoms relaxed, at 0 K", "program": "dft", "known_error": "In our tests of r²SCAN on three strongly magnetic metals, the net moment's fall with pressure was within 12% of the measured one in two of them, but three times too small in YFe₂, and in 29 crystals whose d ln m/d ln V was 1 or more, another meta-GGA found no magnetic order in half, and typically differed by a factor of two in the rest."}, "notes": ["The remaining notes are on the crystal's structure and ground state.", "r²SCAN puts Eu's filled 4f levels too high, which narrows the gap of a compound of divalent Eu or closes it, and its volume can be 5% too small. It also binds trivalent Eu too weakly, by about 0.6 eV for each Eu atom beyond its usual error, in our test against measurement. r²SCAN binds monovalent Cu in oxides too weakly against divalent Cu and the metal, by about 0.1 eV for each Cu atom in our test against measurement. So it makes Cu₂O unstable against CuO and Cu, though the real one is stable.", "Without a U, r²SCAN can turn an insulating oxide or halide with moments into a metal.", "r²SCAN can give a metal moments that are too large, or that the real one lacks, and can choose the wrong order."], "caution": "The crystal's structure or ground state is in some doubt; see the notes after the results.", "values": {"log_moment_slope_with_log_volume": 0.16, "hydrostatic_bulk_modulus_GPa": 120}, "structure": {"cell": {"a": 3.841, "b": 3.882, "c": 11.678}, "sites": [["Ba", "2q", 0, 0, 0.319], ["Eu", "1a", 0, 0, 0], ["Cu", "1h", 0.5, 0.5, 0.5], ["Cu", "2t", 0.5, 0.5, 0.1484], ["O", "1d", 0.5, 0, 0.5], ["O", "2r", 0, 0.5, 0.1269], ["O", "2s", 0.5, 0, 0.1265], ["O", "2t", 0.5, 0.5, 0.3419]], "relaxed_in": "r²SCAN", "starting_structure": "a calculated one from the Materials Project"}, "ground_state": {"method": "r²SCAN", "program": "dft", "energy_above_hull_meV_per_atom": 1, "magnetic_order": "antiferromagnetic"}, "notes_on_the_results": {"notes": ["With 2% less and more volume (steps of 0.02 in ln V), and the shape and atoms relaxed, in the same magnetic order, the pressure changes by +2.56 and −2.25 GPa, which is a bulk modulus of 120 GPa. Each 1% of volume changes a by 0.24%, b by 0.21% and c by 0.55%.", "The integral of the spin density's size, which is 0.57 μB per atom, changes by −0.33% when squeezed and by +0.31% when stretched, so d ln m/d ln V is 0.16.", "The remaining notes are on the crystal's structure and ground state.", "Its Eu has a moment of about 6 μB, which marks it as trivalent, or nearly so. The real trivalent ion has no moment in its ground state, since its orbital moment, which is left out here, cancels its spin. r²SCAN also puts its one empty majority-spin 4f level at or just above the Fermi level, which closes any real gap or makes it far too narrow."]}, "run_times": {"this_property": ["r²SCAN relaxation in a fixed cell, 6 runs (26 atoms, 243 k-points, spin-polarised): from 76 s (1 step) to 2.5 min (4 steps) on 16 vCPUs (AMD EPYC), summing to 12 min."]}}